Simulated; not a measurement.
{"formula": "Sr7ZrSi6O21", "space_group": "R-3", "property": "refractive index and optical absorption", "method": {"name": "r²SCAN by independent particles, moved to HSE06's gap, without excitons, local fields, phonons or spin–orbit coupling", "program": "dft", "known_error": "In our tests on 54 crystals with direct gaps over 1.2 eV, it missed the refractive index measured below the gap by 3% on average, while Abbe numbers were about a quarter too high, and absorption near the edge was often only half the measured."}, "notes": ["The onsets share the error of HSE06's gap. In our tests on 19 crystals other than halides to which it gave over 6 eV, HSE06 missed the measured gap, mostly an edge of absorption, by 0.65 eV on average, and was usually too narrow.", "The remaining notes are on the crystal's structure and ground state.", "The gap in r²SCAN is typically 20 to 30% too narrow, by our tests."], "structure": {"cell": {"a": 13.467, "c": 9.712}, "sites": [["Sr", "3a", 0, 0, 0], ["Sr", "18f", 0.0284, 0.4522, 0.3222], ["Zr", "3b", 0, 0, 0.5], ["Si", "18f", 0.0553, 0.2198, 0.2612], ["O", "9e", 0.5, 0, 0], ["O", "18f", 0.0077, 0.8743, 0.6164], ["O", "18f", 0.0355, 0.7412, 0.7845], ["O", "18f", 0.073, 0.8909, 0.1394]], "relaxed_in": "r²SCAN", "starting_structure": "a calculated one from the Materials Project"}, "values": {"refractive_index_at_long_wavelengths": 1.67, "electronic_permittivity": 2.8, "refractive_index_at_589_nm": 1.69, "birefringence_at_long_wavelengths": 0.001, "birefringence_at_589_nm": 0.0, "abbe_number": 59, "onset_of_direct_absorption_at_1_per_μm_eV": 6.66, "onset_above_band_gap_eV": 0.45, "onset_of_direct_absorption_at_10_per_μm_eV": 6.84, "direct_absorption_at_589_nm_per_μm": 0, "efficiency_of_an_ideal_solar_cell_0.5_μm_thick_by_direct_absorption_percent": 0.0}, "ground_state": {"method": "r²SCAN", "program": "dft", "energy_above_hull_meV_per_atom": 24, "magnetic_order": "none"}, "notes_on_the_results": {"notes": ["Every transition is moved up by 1.04 eV, which makes the least direct gap 6.22 eV, as in HSE06. That is also its band gap, to within 0.02 eV.", "The transition across r²SCAN's least direct gap, at Γ, is weak: its Kane energy 2|p|²/m is 0.21 eV, as a mean over polarisations (0.32 across c and 0.00 along c). That is summed over the 2 transitions within about 0.03 eV of the lowest. The first transition at that point whose mean Kane energy is 1 eV or more lies 0.60 eV higher.", "Direct absorption that is under 1 per μm, but can still matter in a thick piece, begins at the least direct gap of 6.22 eV.", "The polarisations' onsets lie close together: their spread, from where one reaches 1 per μm to where all do, is 0.04 eV.", "Up to 13 eV, the mean ε₂, smoothed by 0.1 eV, has peaks of 0.97 at 7.4 eV and 3.6 at 10.2 eV."]}, "run_times": {"this_property": ["HSE06 single point with band energies (35 atoms, 3×3×3 k-mesh, bands at 3 k-points): 46 s on 16 vCPUs (AMD EPYC).", "r²SCAN single point with independent-particle optics (35 atoms, 54 k-points, 264 bands, k·p interpolation between the k-points): 49 s on 16 vCPUs (AMD EPYC).", "r²SCAN single point with independent-particle optics (35 atoms, 54 k-points, 1 k-point for the optics, 107 empty bands): 19 s on 16 vCPUs (AMD EPYC).", "Together these used 30 vCPU-minutes."]}}